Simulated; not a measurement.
{"formula": "KMgAlBr6", "space_group": "P-31c", "property": "relaxed structure and formation energy", "method": {"name": "r²SCAN+rVV10", "program": "dft"}, "notes": ["A learned potential took the relaxation's first steps, and DFT finished it. No distortion of lower symmetry was looked for, except any that an order of spins or orbitals brings, so the crystal may be unstable against one.", "The hull is built from a list of measured and predicted phases of these elements, in the same method. Most of those were relaxed by a learned potential and then loosely by DFT, which in a few left the potential's cell as it was.", "The formation energy is relative to bcc K, hcp Mg, fcc Al and solid Br₂.", "Our list of phases has no other structure of this formula, so none was compared.", "The gap of a halide in r²SCAN+rVV10 is typically 25 to 35% too narrow, by our tests."], "structure": {"cell": {"a": 6.695, "c": 14.124}, "sites": [["K", "2b", 0, 0, 0], ["Mg", "2c", "1/3", "2/3", 0.25], ["Al", "2d", "2/3", "1/3", 0.25], ["Br", "12i", 0.0166, 0.3753, 0.6463]], "relaxed_in": "r²SCAN+rVV10", "before_relaxation": {"source": "a calculated one from the Alexandria database", "space_group": "P-31c", "cell": {"a": 6.799, "c": 14.755}, "sites": [["K", "2b", 0, 0, 0], ["Mg", "2c", "1/3", "2/3", 0.25], ["Al", "2d", "2/3", "1/3", 0.25], ["Br", "12i", 0.0172, 0.3782, 0.6498]]}}, "values": {"formation_energy_eV_per_atom": -1.55, "energy_above_hull_meV_per_atom": 68, "cohesive_energy_eV_per_atom": 3.26, "band_gap_eV": 4.47, "gap_is_direct": false, "least_direct_gap_eV": 4.55, "density_g_per_cm3": 3.45, "volume_Å3_per_atom": 30.46, "magnetic_order": "none", "dimensions_of_bonding": 3, "is_polar": false, "nearest_neighbours_Å": {"Al–Br": 2.51, "Mg–Br": 2.66, "K–Br": 3.21}, "neighbours": {"K": "6 Br at 3.21 Å [KBr₆ octahedron, angles 83 to 97°]", "Mg": "6 Br at 2.66 Å [MgBr₆ octahedron, angles 80 to 96°]", "Al": "6 Br at 2.51 Å [AlBr₆ octahedron, angles 86 to 95°]", "Br": "1 Al at 2.51 Å, 1 Mg at 2.66 Å and 1 K at 3.21 Å"}, "shortest_distances_of_other_pairs_Å": {"Mg–Al": 3.87}, "lowest_mixture_of_other_formulas": [{"formula": "KAlBr4", "space_group": "Pnna", "share_of_atoms": 0.667, "formation_energy_eV_per_atom": -1.573, "structure_is_by_analogy": true}, {"formula": "MgBr2", "space_group": "P-3m1", "share_of_atoms": 0.333, "formation_energy_eV_per_atom": -1.71, "structure_is_from": "the Materials Project"}], "energy_above_that_mixture_meV_per_atom": 68}, "notes_on_the_results": {"notes": ["Through its 6 Br, Mg shares edges with 3 Al. Through its 6 Br, Al shares edges with 3 Mg. That count leaves out K.", "No moments survive from a start with parallel spins.", "The band gap is indirect, from M to Γ. The least direct gap lies at Γ."], "on_the_method": {"known_error": "On compounds with a large volume per atom in our tests, it missed measured formation enthalpies by 0.06 eV per atom and volumes by 1.7% on average. Its competing phases and elements may have used any of our builds. Put on one zero, their energies agreed within 0.13 meV per atom in nine of ten, but about one magnetic run in fifty ended in another state."}}, "run_times": {"relaxation_and_ground_state": ["The learned potential PET-MAD, first guess at the structure, which DFT may not use (18 atoms): 11 s on 4 vCPUs (AMD EPYC).", "r²SCAN+rVV10 single point, 2 runs (18 atoms): 7 s (75 k-points) and 29 s (32 k-points, spin-polarised) on 4 vCPUs.", "r²SCAN+rVV10 relaxation (18 atoms, 32 k-points, 6 steps): 6 s on 16 vCPUs (AMD EPYC).", "r²SCAN+rVV10 single point with band energies, 2 runs (18 atoms, 32 k-points): 5 s (bands at 29 k-points) and 8 s (bands at 9 k-points) on 16 vCPUs.", "Together these used 8.2 vCPU-minutes."]}}